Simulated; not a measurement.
{"formula": "MgRhTe", "space_group": "F-43m", "property": "orbital make-up of the electronic states", "method": {"name": "r²SCAN, with Löwdin's projections of the states", "program": "our DFT code", "known_error": "In our tests on 61 crystals, our DFT code and VASP agreed within 0.05 eV on a centre and 1 point on a share nine times in ten, but another choice of orbitals often changes a share by 10 to 60% of itself, and typically moves a centre by 0.1 eV, or by 0.3 for an early metal's d and 0.7 for a metal's p."}, "notes": ["Our DFT code projects the states on free atoms' orbitals, made orthogonal by Löwdin's method, and our own script averages over energy, so counts and shares are approximate.", "A shell's centre is the mean energy of the middle 80% of its filled states, over all its element's atoms, and its marks are the means around their 10% and 90% points. Its count includes its share of the bonds, so a formally empty shell has one too.", "Energies are from the Fermi level, and states are counted down to −12 eV, or −17 for Te 5s and Te 5p. A shell may have gaps between its marks, so its centre is a mean and needn't be a level. Weight in a distant band can pull a mark far out, and the centre too.", "Densities of states are of both spins, and are converged to about 5%, except beside narrow peaks and in dips. Those at the Fermi level are averaged over about 0.1 eV, so beside a steep edge they take in its tail.", "The rest of the states lies in shells that aren't named, such as most elements' outer s, or in no orbital, as between the atoms. Most metals' empty p shells aren't projected on, so their neighbours' counts and shares take in part of that weight.", "These states are calculated without spin–orbit coupling, which would split Te 5p."], "values": {"filled_shells": {"Rh 4d": {"electrons_per_atom": 8.7, "centre_eV": -2.15, "lower_mark_eV": -4.5, "upper_mark_eV": -0.7}, "Te 5s": {"electrons_per_atom": 1.8, "centre_eV": -12.37, "lower_mark_eV": -12.8, "upper_mark_eV": -9.1}, "Te 5p": {"electrons_per_atom": 4.5, "centre_eV": -4.31, "lower_mark_eV": -6.0, "upper_mark_eV": -0.8}}, "states_at_the_fermi_level_per_eV_per_atom": 0.49, "mean_states_per_eV_per_atom_in_ranges_from_the_fermi_level": {"−1.5 to 0 eV": 0.76, "−0.3 to 0 eV": 0.63, "0 to 0.3 eV": 0.44, "0 to 1.5 eV": 0.22}, "shares_at_the_fermi_level_percent": {"Rh 4d": 51, "Te 5p": 32, "Te 5s": 3, "the rest": 14}, "states_at_the_fermi_level_per_eV_per_atom_of_its_element": {"Rh 4d": 0.75, "Te 5s": 0.05, "Te 5p": 0.47}}, "structure": {"cell": {"a": 6.218}, "sites": [["Mg", "4a", 0, 0, 0], ["Rh", "4c", 0.25, 0.25, 0.25], ["Te", "4b", 0.5, 0.5, 0.5]], "relaxed_in": "r²SCAN", "starting_structure": "a calculated one from the Alexandria database"}, "ground_state": {"method": "r²SCAN", "program": "our DFT code", "energy_above_hull_meV_per_atom": 107, "magnetic_order": "none"}, "notes_on_the_results": {"notes": ["Within 1.5 eV of the Fermi level the density of states, per eV and atom and averaged over about 0.1 eV, is highest (0.93) at −0.65 eV. Within 1.5 eV of the Fermi level it is lowest (0.062) at the upper end of that range."]}, "run_times": {"this_property": ["Our DFT code, r²SCAN single point with density of states (3 atoms, 10×10×10 k-mesh, 18×18×18 k-mesh for the density of states): 14 s on 4 vCPUs (AMD EPYC)."]}}